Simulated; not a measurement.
{"formula": "TeO2", "space_group": "P2_12_12_1", "property": "point defect", "of": {"defect": "interstitial Te"}, "method": {"name": "DD-RSH-CAM supercell at one k-point, with the atoms held where r²SCAN left them after a search in PBEsol, and corrected for its size", "program": "VASP 6.6.1, with our DFT code for the band gap and the permittivities, and pydefect 0.10.1 for the correction", "known_error": "This sort of defect wasn't checked systematically, but donors' levels deeper than 0.1 eV were 0.4 eV from measured ones on average, and anion vacancies' 0.2 eV."}, "notes": ["Charges from +4 to −2 were calculated, in a supercell of 48 atoms whose images lie 9.8 Å apart. There, at one mean-value k-point, away from Γ, VASP relaxed 27 defect structures with PBEsol, and then, with r²SCAN, the best at each charge that the defect held. A relaxation stops, often at its first step in the second functional, once it is predicted to gain under 4 meV more in the first or 8 meV in the second, and that gain is counted. One that runs out of steps may have up to 50 meV left. The size correction (after Kumagai and Oba) uses a static permittivity of 11 to 22 by axis.", "VASP then ran DD-RSH-CAM on seven of the defect's structures and on the perfect cell, with the atoms held. Those are the states that were stable in r²SCAN or might become so, and the hybrid hasn't tested any other charge. The valence-band top is the perfect cell's highest level, moved by r²SCAN's step from its k-point to the true top, and the gap of 5.2 eV is DD-RSH-CAM's by our DFT code. These values leave out spin–orbit coupling, which narrows the ground state's gap by 0.13 eV. DD-RSH-CAM's share of exact exchange falls from 100% at short range to 22% at long range, which is the inverse of the crystal's electronic permittivity, and is half way between at 0.4 Å.", "Only its likeliest places were calculated, so a lower one may have been missed. Only the nearest neighbours are listed, so longer bonds may be left out.", "In our tests on nine oxides of Zn, Cd or main-group metals, DD-RSH-CAM's gap was always wider than the measured one, by 0.7 eV on average. So this gap may be too wide, and levels may lie nearer one edge or both than is given.", "The remaining notes are on the crystal's structure and ground state.", "The gap in r²SCAN is typically 20 to 30% too narrow, by our tests.", "With spin–orbit coupling a gap in r²SCAN is usually too narrow, so it needn't be nearer the real one than the gap without."], "caution": "Some of these results are doubtful; see the notes after them.", "structure": {"cell": {"a": 4.433, "b": 4.882, "c": 8.785}, "sites": [["Te", "4a", 0.1184, 0.0321, 0.3975], ["O", "4a", 0.1712, 0.2464, 0.2246], ["O", "4a", 0.2252, 0.3572, 0.5397]], "relaxed_in": "r²SCAN", "starting_structure": "a measured one from the Crystallography Open Database"}, "values": {"host_band_gap_eV": 5.17, "stable_charges": [4, 2, 0, -2], "transition_levels": [{"charges": "+4/+2", "above_valence_band_eV": 2.22, "below_conduction_band_eV": 2.95}, {"charges": "+2/0", "above_valence_band_eV": 3.02, "below_conduction_band_eV": 2.15}, {"charges": "0/-2", "above_valence_band_eV": 3.73, "below_conduction_band_eV": 1.44}]}, "ground_state": {"method": "r²SCAN", "program": "our DFT code", "energy_above_hull_meV_per_atom": 0, "magnetic_order": "none"}, "notes_on_the_results": {"notes": ["As the Fermi level rises through the gap, the defect's charge goes from +4 to +2, then 0, then −2. (+4/+2) lies 2.22 eV above the valence-band top and 2.95 eV below the conduction-band bottom. It takes more than one electron at once (negative U), and there the charge +3 lies 0.47 eV higher. (+2/0) lies 3.02 eV above the valence-band top and 2.15 eV below the conduction-band bottom. It takes more than one electron at once (negative U), and there the charge +1 lies 0.41 eV higher. (0/−2) lies 3.73 eV above the valence-band top and 1.44 eV below the conduction-band bottom. It takes more than one electron at once (negative U), and there the charge −1 lies 0.65 eV higher.", "Counting from the valence-band top, the study from r²SCAN's energies, in HSE06's gap of 4.2 eV, has (+4/+2) at 1.61 eV; (+2/0) at 2.40 eV; (0/−2) at 3.03 eV. That puts (+4/+2) 2.64 eV, (+2/0) 1.85 eV and (0/−2) 1.22 eV below HSE06's conduction-band bottom.", "At a charge of +4, it has 3 O at 1.92 Å, and one Te atom has moved 1.1 Å away from it. At a charge of +2, it has 4 O at 2.04 to 2.30 Å. At a charge of 0, it has 2 O at 2.15 to 2.22 Å. At a charge of −2, it has 5 O at 2.65 to 3.11 Å and 4 Te at 2.74 to 3.11 Å, and 2 O atoms have moved 0.8 to 1.0 Å away from it.", "At a charge of +4, DD-RSH-CAM leaves a force of 1.8 eV/Å, net of any in the perfect cell, on an atom, so that state might gain up to some tenths of an eV by relaxing.", "At a charge of +4, +2 and 0 at least one starting structure didn't settle, or rearranged the whole cell, and is left out."]}, "run_times": {"this_property": ["Our DFT code, r²SCAN DFPT permittivity and Born charges with their ground state (12 atoms, 48 k-points, further k-points of its own for the field's response): 16 s on 16 vCPUs (AMD EPYC).", "Our DFT code, RPA@r²SCAN dielectric matrix at one q-point with its ground state (12 atoms, 4 k-points, 793 empty bands, 150 eV screening cutoff): 25 s on 16 vCPUs (AMD EPYC).", "Our DFT code, DD-RSH-CAM single point (12 atoms, 32 k-points): 30 s on 16 vCPUs (AMD EPYC).", "Our DFT code, DD-RSH-CAM's screened stand-in single point with band energies (12 atoms, 32 k-points, bands at 4 k-points): 52 s on 16 vCPUs (AMD EPYC).", "Our DFT code, r²SCAN single point (12 atoms, 48 k-points): 8 s on 4 vCPUs (AMD EPYC).", "Our DFT code, HSE06 single point with band energies (12 atoms, 32 k-points, bands at 4 k-points): 43 s on 16 vCPUs (AMD EPYC).", "Our DFT code, r²SCAN single point with band energies (12 atoms, 108 k-points, bands at 4 k-points): 9 s on 4 vCPUs (AMD EPYC).", "Our DFT code, r²SCAN DFPT Γ-point phonons, permittivity and Born charges with their ground state (12 atoms, 48 k-points, further k-points of its own for the field's response): 21 s on 16 vCPUs (AMD EPYC).", "pydefect, finite-size charge corrections, 33 runs: 2 to 3 s each on 4 vCPUs, summing to 71 s.", "Its runs, timed or not, include those on the perfect crystal, and the semilocal search for the defect's structures."]}}